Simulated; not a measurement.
{"formula": "Bi2Te3", "space_group": "R3m", "property": "relaxed structure and formation energy", "method": {"name": "r²SCAN+rVV10", "program": "dft", "known_error": "On layered crystals in our tests, it missed measured formation enthalpies by 0.08 eV per atom and volumes by 1.9% on average. Its competing phases and elements may have used any of our builds. Put on one zero, their energies agreed within 0.13 meV per atom in nine of ten, but about one magnetic run in fifty ended in another state."}, "notes": ["A learned potential took the relaxation's first steps, and DFT finished it. No distortion of lower symmetry was looked for, except any that an order of spins or orbitals brings, so the crystal may be unstable against one.", "The values with spin–orbit coupling rest on a further run, with no atom moved. All the others leave it out. In our tests on four compounds of Pb, formation energies lay 0.12 eV per atom below measured enthalpies on average without the coupling, and 0.03 below with it.", "The hull is built from a list of measured and predicted phases of these elements, in the same method. Most of those were relaxed by a learned potential and then loosely by DFT, which in a few left the potential's cell as it was.", "Without spin–orbit coupling, which lowers free atoms of Tl, Pb, Bi and Po, the cohesive energy is too high.", "A label such as Bi1 counts that element's sites, in the structure's order.", "The formation energy is relative to rhombohedral Bi and trigonal Te.", "Its two gaps alone don't show whether spin–orbit coupling has inverted the bands.", "Without spin–orbit coupling, the gap in r²SCAN+rVV10 of a compound of Pb, Bi or Po can be far wider than the real one, as it is in PbTe and Bi₂Te₃.", "With spin–orbit coupling a gap in r²SCAN+rVV10 is usually too narrow, unless the bands are inverted, so it needn't be nearer the real one than the gap without."], "caution": "Some of these results are doubtful; see the notes after them.", "structure": {"cell": {"a": 4.371, "c": 32.132}, "sites": [["Bi", "3a", 0, 0, 0], ["Bi", "3a", 0, 0, 0.13], ["Te", "3a", 0, 0, 0.2799], ["Te", "3a", 0, 0, 0.5169], ["Te", "3a", 0, 0, 0.7318]], "relaxed_in": "r²SCAN+rVV10", "before_relaxation": {"source": "a calculated one from the Alexandria database", "space_group": "R3m", "cell": {"a": 4.428, "c": 32.611}, "sites": [["Bi", "3a", 0, 0, 0], ["Bi", "3a", 0, 0, 0.1285], ["Te", "3a", 0, 0, 0.2805], ["Te", "3a", 0, 0, 0.5148], ["Te", "3a", 0, 0, 0.731]]}}, "values": {"formation_energy_eV_per_atom": -0.258, "energy_above_hull_meV_per_atom": 10, "cohesive_energy_eV_per_atom": 2.78, "band_gap_eV": 0.58, "gap_is_direct": true, "least_direct_gap_eV": 0.58, "density_g_per_cm3": 7.5, "volume_Å3_per_atom": 35.44, "magnetic_order": "none", "formation_energy_with_spin_orbit_eV_per_atom": -0.18, "band_gap_with_spin_orbit_eV": 0.22, "least_direct_gap_with_spin_orbit_eV": 0.28, "dimensions_of_bonding": 2, "is_polar": true, "nearest_neighbours_Å": {"Bi–Te": 3.05}, "neighbours": {"Bi1": "6 Te (3 at 3.05 and 3 at 3.28 Å) [BiTe₆ octahedron, angles 84 to 92°]", "Bi2": "6 Te (3 at 3.05 and 3 at 3.27 Å) [BiTe₆ octahedron, angles 84 to 92°]", "Te1": "3 Bi at 3.05 Å", "Te2": "3 Bi at 3.05 Å", "Te3": "6 Bi (3 at 3.27 and 3 at 3.28 Å)"}, "lowest_mixture_of_other_formulas": [{"formula": "BiTe2", "space_group": "C2/m", "share_of_atoms": 0.514, "formation_energy_eV_per_atom": -0.176, "structure_is_by_analogy": true}, {"formula": "Bi8Te9", "space_group": "R-3m", "share_of_atoms": 0.486, "formation_energy_eV_per_atom": -0.239, "structure_is_from": "the Materials Project"}], "energy_above_that_mixture_meV_per_atom": -51}, "measured": ["Measured on Bi2Te3 (tellurobismuthite, R-3m): band gap 0.15 eV.", "Measured on Bi2Te3 (phase not stated): band gap 0.13 eV (single crystal, 298 K, indirect, from absorption edge shape, optical transmission).", "Measured on Bi2Te3 (R-3m): band gap 0.15 eV (0 K).", "Measured on Bi2Te3 (R-3m): cohesive energy 2.34 eV per atom (heats of formation).", "Measured on Bi2Te3 (R-3m): density 7.8587 g/cm³ (293 K, maximum-melting composition, slightly Bi-rich).", "Measured on Bi2Te3 (R-3m): density 7.73 g/cm³ (298 K).", "Measured on Bi2Te3 (rhombohedral, R-3m): density 7.85 g/cm³.", "Measured on Bi2Te3 (R-3m): formation enthalpy -79.21 kJ/mol (powder, 298 K, EMF of concentration cells).", "Measured on Bi2Te3 (R-3m): formation enthalpy -78.24 kJ/mol (298 K).", "Measured on Bi2Te3 (R-3m): smallest direct gap 0.18 eV.", "Measured on Bi2Te3 (R-3m): volume 33.87 Å³/atom (diffraction)."], "notes_on_the_results": {"notes": ["With a gap as narrow as this crystal's, r²SCAN+rVV10 can put the wrong valley lowest, as it does in Ge.", "Through its 6 Te, each Bi shares a face with 1 Bi, edges with 6 Bi, and corners with 6 Bi (Bi–Te–Bi 135°).", "The strongest bonds, judged by their lengths, form layers, and the shortest contact between those is Te–Te at 3.99 Å.", "The crystal lies 10 meV per atom above another structure of this formula, a measured one (COD 9012064) in space group R-3m. That structure has a formation energy of −0.268 eV per atom and 36.1 Å³ per atom, and is listed with 5 atoms in its primitive cell. On its own mesh of k-points, that structure's gap is 0.9 eV in r²SCAN+rVV10 (a full calculation, which looks between those k-points, may find it up to 1 eV narrower, or closed).", "No moments survive from a start with parallel spins.", "The band gap is direct, at Γ."]}, "run_times": {"relaxation_and_ground_state": ["The learned potential PET-MAD, first guess at the structure, which DFT may not use (5 atoms): 11 s on 4 vCPUs (AMD EPYC).", "r²SCAN+rVV10 single point, 2 runs (5 atoms): 7 s (100 k-points) and 9 s (64 k-points, spin-polarised) on 4 vCPUs (AMD EPYC).", "r²SCAN+rVV10 relaxation (5 atoms, 98 k-points, 6 steps): 14 s on 4 vCPUs (AMD EPYC).", "r²SCAN+rVV10 relaxation (5 atoms, 338 k-points, 5 steps): 12 s on 16 vCPUs (AMD EPYC).", "r²SCAN+rVV10 single point with band energies, 2 runs (5 atoms, 144 k-points): 8 s (bands at 8 k-points) and 15 s (bands at 94 k-points) on 4 vCPUs (AMD EPYC).", "r²SCAN+rVV10+SOC single point with band energies (5 atoms, 100 k-points, bands at 9 k-points): 16 s on 4 vCPUs (AMD EPYC).", "r²SCAN+rVV10+SOC single point with band energies (5 atoms, 100 k-points, with a search for the band edges over many further k-points): 10 s on 16 vCPUs (AMD EPYC).", "Together these used 11 vCPU-minutes."]}}